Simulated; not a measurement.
{"molecule": "OsO2", "what": "The cross section and rate for the ionisation of osmium dioxide by electrons, with its polarisability, in the gas", "formula": "O2Os", "about": "Each species is calculated as one molecule in vacuum, in its lowest form found. Molecules are chosen to fill series, and some have never been made.", "series": ["The ions of MO2, in the gas", "The ions of OsOₙ, in the gas", "The ions of OsO2Fₙ, in the gas", "The ions of OsO2Clₙ, in the gas"], "method": {"structure": "The lowest form found of the neutral, a triplet, from starts that the learned potential OrbMol-v2 proposed. It was relaxed in ωB97X-D3(BJ), in PySCF.", "cross_section": "The binary-encounter-Bethe (BEB) model of Kim and Rudd (Phys. Rev. A 50, 3954), a formula with no fitted constant, on the binding and kinetic energies of Hartree–Fock orbitals from PySCF 2.15.1. Those are in def2-TZVP. The level with the largest share (95%) of the orbital that ωB97X-D3(BJ)'s ion lacks is moved to ωB97M-V's vertical ionisation energy, as is any that lies above that, and the others keep Hartree–Fock's energies, which are often too deep. The rates depend strongly on those levels, so they're rougher than the peak. It's the total over all the ions that a collision gives, but leaves out excitation followed by autoionisation. Orbitals of like energies are listed together. Atoms beyond Ne have that basis uncontracted, and SBKJC core potentials, after Huo and Kim (Chem. Phys. Lett. 319, 576). Ionisation from those cores is left out.", "on_G₀W₀'s_levels": "The same sum, on ωB97X-D3(BJ)'s orbitals in that basis, with their binding energies from PySCF's G₀W₀ (density-fitted, by analytic continuation), and with no level moved. Each estimates a band of the photoelectron spectrum, without spin–orbit coupling, though beyond about 20 eV a real band often breaks up into satellites. Levels that DFT puts deeper than 40 eV only keep DFT's energies, and are marked so. A level's make-up is Löwdin's, in the free atoms' orbitals. Each spin has levels of its own, which only roughly stand for the ion's multiplets.", "dipole_and_polarisability": "ωB97M-V without its VV10 term, in PySCF, with all electrons in x2c-TZVPPall and diffuse functions. The polarisability is the electronic part alone, from the dipole in small static fields."}, "checks_against_measurements": ["On 1 measured peak cross section of a transition metal's compound, BEB on Hartree–Fock's levels is off by 0.30 Å² (2.0%), but that is too few to judge. BEB on G₀W₀'s levels is off by 9.7%.", "The rates, and the cross sections away from the peak, aren't checked.", "On 23 measured first photoelectron bands of transition metals' compounds (mostly closed shells), G₀W₀ is off by a mean of 0.25 eV (2.6%) and at most 0.7 eV, which passes the limit of 5% that was set beforehand. Their deeper levels aren't checked.", "On 16 measured polarisabilities (of hydrides, halides, three metallocenes and OsO4), ωB97M-V is off by a mean of 0.31 Å³ (3.6%), which passes the limit of 6% that was set beforehand, as do its trends. It had no case like this one, so this counts as unchecked."], "vertical_ionisation_energy_eV": {"ωB97M-V": 10.43, "PBE0-D3(BJ)": 10.29, "r²SCAN-D4": 10.2, "B2GP-PLYP-D3(BJ)": 10.05, "CCSD(T)": 10.16}, "Hartree–Fock_orbitals_[binding_eV,kinetic_eV,electrons]": [[11.5, 39.0, 1], [11.8, 55.3, 2, "moved to the ionisation energy"], [12.2, 54.3, 1], [14.1, 65.6, 2], [14.2, 56.8, 1], [15.2, 57.9, 1], [15.7, 57.4, 1], [16.2, 54.4, 2], [16.5, 50.7, 1], [17.2, 59.9, 2], [18.1, 63.7, 1], [18.8, 60.9, 1], [34.4, 84.0, 2], [35.9, 78.5, 2], [64.1, 57.5, 2], [66.0, 55.5, 1], [67.9, 56.2, 3], [110.2, 43.0, 1], [112.6, 42.7, 1], [561.0, 794.7, 4]], "BEB_cross_section_Å²": {"12 eV": 0.153, "15 eV": 0.667, "20 eV": 2.03, "30 eV": 4.26, "50 eV": 6.27, "70 eV": 6.92, "100 eV": 7.06, "200 eV": 6.05, "500 eV": 3.79, "1000 eV": 2.36}, "its_peak": {"eV": 91, "Å²": 7.08}, "BEB_rate_coefficient_for_Maxwellian_electrons_m³_per_s": {"kT = 2 eV": {"value": 1.1e-16, "with_the_methods'_highest_and_lowest_ionisation_energies": [1.1e-16, 1.2e-16]}, "kT = 3 eV": {"value": 9.8e-16, "with_the_methods'_highest_and_lowest_ionisation_energies": [9.8e-16, 1.1e-15]}, "kT = 5 eV": {"value": 7.2e-15, "with_the_methods'_highest_and_lowest_ionisation_energies": [7.2e-15, 7.6e-15]}, "kT = 10 eV": {"value": 4.2e-14, "with_the_methods'_highest_and_lowest_ionisation_energies": [4.2e-14, 4.3e-14]}}, "on_G₀W₀'s_levels": {"G₀W₀_levels_[binding_eV,kinetic_eV,electrons,make-up]": [[10.0, 49.3, 1, "67% Os 5d"], [10.4, 35.9, 1, "49% Os 6s, 23% Os 5d"], [10.7, 56.6, 1, "65% Os 5d, 30% O 2p"], [10.9, 59.7, 1, "50% Os 5d, 47% O 2p"], [12.3, 67.4, 1, "97% O 2p"], [12.7, 68.7, 1, "97% O 2p"], [12.9, 57.5, 1, "83% O 2p"], [13.4, 59.4, 1, "74% O 2p, 24% Os 5d"], [13.9, 57.9, 2, "55% O 2p, 42% Os 5d"], [14.8, 53.7, 1, "57% O 2p, 43% Os 5d"], [15.2, 54.3, 1, "57% O 2p, 42% Os 5d"], [15.3, 61.0, 1, "58% O 2p, 35% Os 5d"], [15.7, 61.7, 2, "60% O 2p, 32% Os 5d"], [16.3, 62.2, 1, "56% O 2p, 33% Os 5d"], [29.1, 85.8, 2, "89% O 2s"], [30.3, 79.8, 2, "76% O 2s"], [58.3, 57.3, 3, "100% Os 5p", "DFT's"], [60.0, 56.1, 3, "96% Os 5p", "DFT's"], [99.8, 43.6, 2, "98% Os 5s", "DFT's"], [524.7, 793.9, 4, "100% O 1s", "DFT's"]], "BEB_cross_section_Å²": {"10 eV": 0.00142, "12 eV": 0.289, "15 eV": 1.09, "20 eV": 2.91, "30 eV": 5.39, "50 eV": 7.57, "70 eV": 8.21, "100 eV": 8.27, "200 eV": 6.97, "500 eV": 4.32, "1000 eV": 2.68}, "its_peak": {"eV": 86, "Å²": 8.32}, "BEB_rate_coefficient_for_Maxwellian_electrons_m³_per_s": {"kT = 2 eV": 1.7e-16, "kT = 3 eV": 1.5e-15, "kT = 5 eV": 1e-14, "kT = 10 eV": 5.5e-14}, "agreement": "Its first level, at 9.97 eV, is 5% below ωB97M-V's vertical ionisation energy without its spin–orbit shift. Its peak is 18% above that on Hartree–Fock's levels, and its rate at kT = 3 eV is 54% above theirs."}, "in_ωB97M-V": {"dipole_moment_D": 1.99, "mean_polarisability_Å³": 6.55}, "atoms_in_ωB97X-D3(BJ)_Å": "Os 0.000 0.000 0.000; O 1.575 0.481 0.337; O -1.297 0.737 -0.775", "run_times": ["ωB97X-D3(BJ) relaxations of a neutral species, with its vibrations, and its single points in four functionals and with spin–orbit coupling, and its ions at that structure, its Hartree–Fock orbitals and its dipole in small fields, in PySCF (3 atoms): 541 s on 4 vCPUs (AMD EPYC).", "ωB97X-D3(BJ) single points of a neutral and its cation, with the neutral's Hartree–Fock orbitals and G0W0 levels, in PySCF (3 atoms): 24 s on 4 vCPUs (AMD EPYC)."]}